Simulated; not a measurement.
{"formula": "CeCrPO", "space_group": "P4/nmm", "property": "Bader charges", "method": {"name": "r²SCAN, with Bader's analysis of the density", "program": "our DFT code", "known_error": "In our tests on over 100 crystals, our DFT code's and VASP's mean charges of an element differed by 0.01 e in the median, and by about 0.3 e at most, in perchlorates, where our DFT code's match a calculation with all the electrons."}, "notes": ["A Bader charge is not an oxidation state: in a salt it's usually smaller, and in an alloy it also counts how the atoms share the space.", "Our own script averages the atoms' charges, and gives any maximum of the density on a bond between two like atoms of a non-metal or metalloid to those atoms.", "Electrons between the atoms, as in an electride, count as an atom's unless the density has a maximum there.", "The remaining notes are on the crystal's structure and ground state.", "r²SCAN leaves the 4f electron of trivalent Ce at the Fermi level, which can make an insulator a metal. A partly filled 4f shell has several states in r²SCAN, and a calculation can end in one that is up to 0.1 eV per atom above the lowest.", "r²SCAN can give a metal moments that are too large, or that the real one lacks, and can choose the wrong order."], "caution": "The crystal's structure or ground state is in some doubt; see the notes after the results.", "structure": {"origin_choice": 2, "cell": {"a": 3.902, "c": 8.571}, "sites": [["Ce", "2c", 0.25, 0.25, 0.3528], ["Cr", "2a", 0.75, 0.25, 0], ["P", "2c", 0.25, 0.25, 0.8333], ["O", "2b", 0.75, 0.25, 0.5]], "relaxed_in": "r²SCAN", "starting_structure": "a calculated one from the Open Quantum Materials Database"}, "values": {"mean_charges_e": {"Ce": 2.03, "Cr": 0.76, "P": -1.52, "O": -1.28}, "mean_basin_volumes_Å3": {"Ce": 17.5, "Cr": 12.2, "P": 23.6, "O": 11.9}}, "ground_state": {"method": "r²SCAN", "program": "our DFT code", "energy_above_hull_meV_per_atom": 0, "magnetic_order": "antiferromagnetic", "kind_of_order_is_decided_in_this_method": false}, "notes_on_the_results": {"notes": ["The remaining notes are on the crystal's structure and ground state.", "The magnetic order is undecided, since the lowest states are too close to rank with confidence.", "In its magnetic order, a distortion shifts atoms by up to 0.01 Å, which is averaged out in the structure that is given."]}, "run_times": {"this_property": ["Our DFT code, r²SCAN single point with Bader charges (16 atoms, 324 k-points, spin-polarised): 31 s on 16 vCPUs (AMD EPYC)."]}}